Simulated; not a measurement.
{"formula": "Rb3Pb2Br3Cl4", "space_group": "Imm2", "property": "band gap", "method": {"name": "HSE06, without phonons or spin–orbit coupling, but for the values that name the coupling", "program": "dft", "known_error": "In our tests on ten halides of Tl or Pb, HSE06 without spin–orbit coupling missed the measured gap by 0.3 eV on average, either way."}, "notes": ["The change that spin–orbit coupling makes to the gap is from HSE06 made self-consistent with it.", "If this is a halide perovskite, its gap with the coupling is far too narrow: in our tests by 0.5 eV with germanium, and in static cubic cells by 1.1 to 2.1 with tin and 1.5 with lead.", "Coordinates of k are in the reciprocal axes of the conventional cell."], "caution": "The crystal's structure or ground state is in some doubt; see the notes after the results.", "structure": {"cell": {"a": 5.846, "b": 26.974, "c": 5.644}, "sites": [["Rb", "2a", 0, 0, 0], ["Rb", "4d", 0, 0.1825, 0.0728], ["Pb", "4d", 0, 0.3898, 0.007], ["Br", "2b", 0, 0.5, 0.0164], ["Br", "4d", 0, 0.1028, 0.5594], ["Cl", "4d", 0, 0.2898, -0.15], ["Cl", "4d", 0, 0.4057, 0.5236]], "relaxed_in": "r²SCAN+rVV10", "starting_structure": "a calculated one from the Alexandria database"}, "values": {"band_gap_eV": 3.08, "gap_type": "direct", "valence_top_at": "zone-boundary point k = (0.5, 0.5, 0.5)", "conduction_bottom_at": "zone-boundary point k = (0.5, 0.5, 0.5)", "least_direct_gap_eV": 3.08, "band_gap_with_spin_orbit_eV": 2.17, "gap_type_with_spin_orbit": "indirect, but nearly direct", "least_direct_gap_with_spin_orbit_eV": 2.18}, "ground_state": {"method": "r²SCAN+rVV10", "program": "dft", "energy_above_hull_meV_per_atom": 77, "band_gap_eV": 2.74, "band_gap_with_spin_orbit_eV": 1.83, "magnetic_order": "none"}, "notes_on_the_results": {"notes": ["The valence bands are as high at the zone-boundary point k = (0.5, 0, 0.5), to within 0.01 eV.", "The remaining notes are on the crystal's structure and ground state.", "The crystal's relaxation moved far from the starting structure."]}, "run_times": {"this_property": ["HSE06 single point with band energies, 2 runs (12 atoms, bands at 3 k-points): 8 s (9 k-points) and 20 s (25 k-points) on 16 vCPUs.", "HSE06+SOC single point with band energies (12 atoms, 9 k-points, bands at 3 k-points): 52 s on 16 vCPUs (AMD EPYC).", "Together these used 21 vCPU-minutes."]}}